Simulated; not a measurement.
{"formula": "C20H44Li2N4", "space_group": "P-1", "property": "point defect", "of": {"defect": "C vacancy", "site": ["C", "2i", 0.2572, 0.2382, 0.2498]}, "method": {"name": "r²SCAN+rVV10 supercell at one k-point, searched from several starting structures in PBEsol, corrected for its size, and set against HSE06's band edges", "program": "VASP 6.6.1, with our DFT code for the band edges and the permittivity, and pydefect 0.10.1 for the correction"}, "notes": ["Only the nearest neighbours are listed, so longer bonds may be left out.", "The remaining notes are on the crystal's structure and ground state.", "The gap in r²SCAN+rVV10 is typically 20 to 30% too narrow, by our tests."], "caution": "Some of these results are doubtful; see the notes after them.", "structure": {"cell": {"a": 7.674, "b": 8.805, "c": 9.04, "alpha": 108.26, "beta": 111.68, "gamma": 91.66}, "sites": [["Li", "2i", 0.0519, 0.3752, 0.0087], ["C", "2i", 0.0004, 0.4388, 0.6948], ["C", "2i", 0.043, 0.2803, 0.5921], ["C", "2i", 0.0923, 0.0109, 0.9886], ["C", "2i", 0.1399, 0.8369, 0.5296], ["C", "2i", 0.1853, 0.5558, 0.8068], ["C", "2i", 0.2572, 0.2382, 0.2498], ["C", "2i", 0.2627, 0.8544, 0.4348], ["C", "2i", 0.2862, 0.6871, 0.3296], ["C", "2i", 0.3513, 0.191, 0.0186], ["C", "2i", 0.4223, 0.709, 0.2486], ["N", "2i", 0.1058, 0.5856, 0.2078], ["N", "2i", 0.1878, 0.1803, 0.0639], ["H", "2i", 0.0647, 0.9706, 0.8536], ["H", "2i", 0.0854, 0.5089, 0.4011], ["H", "2i", 0.1257, 0.3059, 0.5241], ["H", "2i", 0.1324, 0.2267, 0.6822], ["H", "2i", 0.1105, 0.9549, 0.5938], ["H", "2i", 0.1389, 0.2401, 0.2889], ["H", "2i", 0.1625, 0.6755, 0.8745], ["H", "2i", 0.1884, 0.9346, 0.0448], ["H", "2i", 0.1958, 0.9189, 0.3473], ["H", "2i", 0.2186, 0.7887, 0.6291], ["H", "2i", 0.2614, 0.5736, 0.7309], ["H", "2i", 0.2784, 0.5091, 0.9014], ["H", "2i", 0.3062, 0.1407, 0.8811], ["H", "2i", 0.3332, 0.362, 0.3018], ["H", "2i", 0.3532, 0.1608, 0.3032], ["H", "2i", 0.359, 0.6293, 0.425], ["H", "2i", 0.3651, 0.7728, 0.1592], ["H", "2i", 0.4018, 0.9268, 0.5244], ["H", "2i", 0.4165, 0.3176, 0.0637], ["H", "2i", 0.4494, 0.5925, 0.1792], ["H", "2i", 0.4605, 0.1249, 0.077], ["H", "2i", 0.4412, 0.2201, 0.6548]], "relaxed_in": "r²SCAN+rVV10", "starting_structure": "a measured one from the Crystallography Open Database"}, "values": {"stable_charges": null, "transition_levels": null, "formation_energy_with_fermi_level_at_valence_band_top_eV": null, "formation_energy_with_fermi_level_in_mid_gap_eV": null}, "ground_state": {"method": "r²SCAN+rVV10", "program": "our DFT code", "energy_above_hull_meV_per_atom": 102, "magnetic_order": "none"}, "notes_on_the_results": {"notes": ["Charges from +2 to −2 were calculated, in a supercell of 140 atoms whose images lie 9.5 Å apart. There, at one mean-value k-point, away from Γ, VASP relaxed 16 defect structures with PBEsol, and then, with r²SCAN+rVV10, the best at each charge that the defect held. A relaxation stops, often at its first step in the second functional, once it is predicted to gain under 4 meV more in the first or 8 meV in the second, and that gain is counted. One that runs out of steps may have up to 50 meV left. The size correction (after Kumagai and Oba) uses a static permittivity of 2.8 to 3.0 by axis. Of two sites it is on the one that is lowest at a charge of 0, by 0.09 eV in PBEsol. Its other charges were started only there, and on another site its levels may differ. Of the ten sites that C has, only three were calculated.", "The band edges are HSE06's, by our DFT code, 4.3 eV apart. Aligned by the mean electrostatic potential, HSE06's valence-band top lies 0.54 eV below r²SCAN+rVV10's, and its conduction-band bottom 0.40 eV above r²SCAN+rVV10's, whose gap is 3.40 eV with the supercell's settings. Unless it is said below, a deep level stays put while those edges move, so its depth changes by that edge's shift.", "The defect's levels aren't settled, since at a charge of −2 the whole cell rearranged. Started from the same rearrangement, the perfect supercell gains nothing that matters in PBEsol, so the rearrangement is the defect's own, and reaches too far for this cell.", "The study goes on without counting those runs of the defect, so none of the numbers below is settled. As the Fermi level rises through the gap, the defect's charge goes from 0 to −2. (0/−2) lies 4.32 eV above the valence-band top and 0.01 eV below the conduction-band bottom. It takes more than one electron at once (negative U), and there the charge −1 lies 0.34 eV higher.", "At a charge of 0, one H atom nearby moves 1.6 Å, and then has 1 H at 0.75 Å, while 2 other H atoms move 1.0 to 1.4 Å, and 4 atoms have between them formed 1 H–H bond of 0.75 Å and 1 H–N bond of 1.02 Å. At a charge of −2, one H atom nearby moves 1.8 Å away from the site, and then has 5 H at 2.00 to 2.36 Å, while 2 other H atoms move 0.9 to 1.3 Å, and two H have formed a bond of 0.76 Å.", "Formation energy, not settled: 0.37 eV with the Fermi level in mid-gap (0.37 eV at the valence-band top and 0.34 eV at the conduction-band bottom), with a chemical potential, counted from the element at 0 K, of 0.00 eV for C, in equilibrium with elemental C, solid CH₄ from the Materials Project and solid NH₃ from the Materials Project. By these energies the crystal can't form from H₂ and N₂ at 1000 K and 1 bar (−0.71 eV for H and −1.03 eV for N), so, of the growths that its competing phases allow, the one that needs the least of those gases is taken, whether or not it is the best. These energies put the crystal 102 meV per atom above its competing phases of other formulas, so it is taken as level with them, which narrows the chemical potentials' range or fixes them.", "At a charge of −2 the defect can capture a hole from the valence-band top, which frees 3.98 eV. Its luminescence isn't settled, since its levels aren't, so these numbers are only for information. The atoms then rearrange, by 5.2 amu^½ Å in mass-weighted distance, and give 1.17 eV to phonons, so the emission peaks at 2.81 eV. Of that relaxation, 0.12 eV is the correction for the cell's size, mostly for the ions' polarisation beyond it. The motion and its forces are only those within the cell. An atom moves by 1.5 Å or more, so that distance is too long if a like site lies nearer. By the forces that set off that motion, the phonons' mean energy is 47 meV, and so the Huang–Rhys factor is 25. That makes the band 0.55 eV wide at half its height in the cold, and 0.65 eV at 300 K. The two states' parabolas cross 1.7 eV up, which is the classical barrier to capture without light. Any error in HSE06's gap passes into these energies. This capture is at the level (−1/−2), 3.98 eV above the valence-band top and 0.36 eV below the conduction-band bottom. That isn't among the levels above, since the state at a charge of −1 misses being stable by 0.34 eV where it comes nearest. In that state, with one unpaired electron, one H atom nearby moves 1.9 Å, into the empty site, and then has 1 H at 0.75 Å, while one other H atom moves 1.3 Å, and 4 atoms have between them formed 1 H–H bond of 0.75 Å and 1 H–N bond of 1.05 Å.", "At a charge of −2 at least one starting structure didn't settle, or rearranged the whole cell, and is left out. It didn't settle on every site, so a lower one may have been missed. That near the conduction-band bottom, and at so high a charge, (0/−2) may not lie in the gap at all, given the error of the correction for the cell's size. (0/−2) lies inside r²SCAN+rVV10's own conduction band, and is in the gap only if it really stays put while that edge moves to HSE06's.", "These further numbers aren't settled. Another state at a charge of −2 isn't counted, since the whole cell rearranged. If it is counted, then by r²SCAN+rVV10's own states, at 0, −1 and −2, (0/−2) lies 0.20 eV below the conduction-band bottom.", "The remaining notes are on the crystal's structure and ground state.", "Its volume ends 6% smaller than in the measured structure from which it began. The calculation leaves out thermal and zero-point expansion."], "on_the_method": {"known_error": "This sort of defect wasn't checked systematically, but donors' levels deeper than 0.1 eV were 0.4 eV from measured ones on average, and anion vacancies' 0.6 eV; formation energies were 0.5 eV off for Schottky and Frenkel pairs, nearly all in halides, and a like calculation of neutral oxygen vacancies was 0.8 eV off."}}, "run_times": {"this_property": ["Our DFT code, r²SCAN single point, 2 runs (70 atoms): 7 s (3×3×3 k-mesh) and 21 s (80 k-points) on 16 vCPUs (AMD EPYC).", "Our DFT code, r²SCAN single point with band energies, 3 runs (70 atoms, 3×3×3 k-mesh): from 16 s (bands at 59 k-points) to 35 s (bands at 107 k-points) on 16 vCPUs (AMD EPYC), summing to 73 s.", "Our DFT code, HSE06 single point with band energies (70 atoms, 12 k-points, bands at 3 k-points): 2.4 min on 16 vCPUs (AMD EPYC).", "Our DFT code, r²SCAN single point with band energies (70 atoms, 36 k-points, bands at 4 k-points): 6 s on 16 vCPUs (AMD EPYC).", "Our DFT code, r²SCAN DFPT Γ-point phonons, permittivity and Born charges with their ground state (70 atoms, 3×3×3 k-mesh, further k-points of its own for the field's response): 1.7 min on 16 vCPUs (AMD EPYC).", "pydefect, finite-size charge corrections, 18 runs: 2 to 3 s each on 4 vCPUs, summing to 39 s.", "Its runs, timed or not, include those on the perfect crystal, and any on an element, but not those behind its hull of competing phases."]}}